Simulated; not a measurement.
{"formula": "Y2MnNi3As4", "space_group": "P-4m2", "property": "Bader charges", "method": {"name": "r²SCAN, with Bader's analysis of the density", "program": "our DFT code", "known_error": "In our tests on over 100 crystals, our DFT code's and VASP's mean charges of an element differed by 0.01 e in the median, and by about 0.3 e at most, in perchlorates, where our DFT code's match a calculation with all the electrons."}, "notes": ["Sites are numbered by element in the order of the structure's list, and are given only where an element's atoms differ by 0.05 e or more.", "A Bader charge is not an oxidation state: in a salt it's usually smaller, and in an alloy it also counts how the atoms share the space.", "Our own script averages the atoms' charges, and gives any maximum of the density on a bond between two like atoms of a non-metal or metalloid to those atoms.", "Electrons between the atoms, as in an electride, count as an atom's unless the density has a maximum there.", "The remaining notes are on the crystal's structure and ground state.", "r²SCAN can give a metal moments that are too large, or that the real one lacks, and can choose the wrong order."], "values": {"mean_charges_e": {"Y": 1.76, "Mn": 0.61, "Ni": -0.25, "As": -0.85}, "charges_of_unlike_sites_e": {"Ni1": -0.2, "Ni2": -0.27, "As1": -0.54, "As2": -0.53, "As3": -1.17}, "mean_basin_volumes_Å3": {"Y": 15.3, "Mn": 12.8, "Ni": 13.6, "As": 20.2}}, "structure": {"cell": {"a": 4.127, "c": 9.687}, "sites": [["Y", "2g", 0, 0.5, 0.2602], ["Mn", "1a", 0, 0, 0], ["Ni", "1b", 0.5, 0.5, 0], ["Ni", "2g", 0, 0.5, 0.6179], ["As", "1c", 0.5, 0.5, 0.5], ["As", "1d", 0, 0, 0.5], ["As", "2g", 0, 0.5, 0.8587]], "relaxed_in": "r²SCAN", "starting_structure": "a calculated one from the Alexandria database"}, "ground_state": {"method": "r²SCAN", "program": "our DFT code", "energy_above_hull_meV_per_atom": 113, "magnetic_order": "antiferromagnetic"}, "run_times": {"this_property": ["Our DFT code, r²SCAN single point with Bader charges (20 atoms, 288 k-points, spin-polarised): 79 s on 16 vCPUs (AMD EPYC)."]}}